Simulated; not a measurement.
{"formula": "CoRuAlGe", "space_group": "F-43m", "property": "magnetic ground state among collinear orders", "method": {"name": "r²SCAN", "program": "dft", "known_error": "On metals of V to Ni other than oxides and halides in our tests, it told rightly whether a magnet has a net moment or is an antiferromagnet in 82 of 96, made strong magnets' net moments 14% too large on average, and gave moments to 13 of 22 that have no magnetic order. Its competing phases and elements may have used any of our builds. Put on one zero, their energies agreed within 0.13 meV per atom in nine of ten, but about one magnetic run in fifty ended in another state."}, "notes": ["The moments are spins alone, and a site's is that within a sphere whose radius is about 0.4 of its atom's shortest bond.", "r²SCAN puts the magnetic metals Cr, Fe and Co too low in energy beside many of their compounds, so one that has been made can seem unstable, most of all where that element is among its competing phases.", "Plain r²SCAN's moments in the antiferromagnetic metals that we tested were about right where the measured ones are large, but 1 to 2 μB too high where those are about 2 μB or less. Plain r²SCAN also gives moments, small or large, to many metals that have no magnetic order."], "caution": "Some of these results are doubtful; see the notes after them.", "structure": {"cell": {"a": 5.848}, "sites": [["Co", "4a", 0, 0, 0], ["Ru", "4b", 0.5, 0.5, 0.5], ["Al", "4c", 0.25, 0.25, 0.25], ["Ge", "4d", 0.75, 0.75, 0.75]], "relaxed_in": "r²SCAN", "starting_structure": "a calculated one from the Alexandria database"}, "values": {"magnetic_order": "antiferromagnetic", "kind_of_order_is_decided_in_this_method": true, "net_moment_μB_per_formula_unit": 0.0, "site_moments_μB": {"Co": [0.74, -0.74]}, "list_of_orders": [{"order": "the ground state's order (spins opposed in 2/3 of the Co–Co pairs at 4.13 Å)", "energy_meV_per_magnetic_atom": -30}, {"order": "parallel spins (0.3 μB on Co)", "energy_meV_per_magnetic_atom": 0}, {"order": "no moments", "energy_meV_per_magnetic_atom": 9.0}]}, "ground_state": {"method": "r²SCAN", "program": "dft", "energy_above_hull_meV_per_atom": 98}, "notes_on_the_results": {"notes": ["By their coarse meshes of k-points, the list's energies can be several meV off.", "Spins are opposed in 2/3 of the Co–Co pairs at 4.14 Å and in none at 5.85 Å. The spins form alternating (100) layers, 2.9 Å apart.", "This is the lowest state found from four collinear starts. The list's distances and energies, per Co, are from rougher runs with fewer k-points, on the structure relaxed from parallel spins. With the two compared states relaxed and with the full k-points, this state lies 34 meV per Co below parallel spins.", "In its magnetic order, a distortion strains the crystal by up to 0.3%, which is averaged out in the structure that is given."]}}